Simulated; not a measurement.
{"formula": "ZrO2", "space_group": "P4_2/mnm", "property": "spin–orbit splittings at the band edges", "method": {"name": "r²SCAN with spin–orbit coupling", "program": "dft", "known_error": "In our tests on 11 semiconductors with no atom heavier than tellurium, r²SCAN's split-off energies were typically 5% under the measured ones (in Carrier and Wei, arXiv:cond-mat/0403409), while its gaps are usually too narrow, and its spin splittings have had only one test against measurement (Sakano et al., arXiv:1205.3005)."}, "notes": ["The bands, and so the gap, were made self-consistent with spin–orbit coupling, with no atom moved.", "The crystal has an inversion, which with time reversal keeps every level twofold, so no band's spins are split.", "The remaining notes are on the crystal's structure and ground state.", "The gap in r²SCAN is typically 20 to 30% too narrow, by our tests."], "structure": {"cell": {"a": 4.868, "c": 3.257}, "sites": [["Zr", "2a", 0, 0, 0], ["O", "4f", 0.3057, 0.3057, 0]], "relaxed_in": "r²SCAN", "starting_structure": "a calculated one from the Open Quantum Materials Database"}, "values": {"r²SCAN_gap_without_the_coupling_eV": 4.13, "r²SCAN_gap_with_the_coupling_eV": 4.13, "valence_top_at": "Γ", "conduction_bottom_at": "R", "valence_spin_splitting_meV": 0, "valence_spin_splitting_coefficient_α_eV_Å": 0, "conduction_spin_splitting_meV": 0, "conduction_spin_splitting_coefficient_α_eV_Å": 0}, "measured": ["Measured on ZrO2 (phase not stated): band gap 5.8 eV (indirect).", "Measured on ZrO2 (phase not stated): band gap 5.8 eV (gate oxide).", "Measured on ZrO2 (phase not stated): band gap 5.8 eV."], "ground_state": {"method": "r²SCAN", "program": "dft", "energy_above_hull_meV_per_atom": 62, "magnetic_order": "none"}, "notes_on_the_results": {"notes": ["Without the coupling, neither edge is a threefold level that lies clear of the other bands, so no split-off energy is given.", "The remaining notes are on the crystal's structure and ground state.", "The crystal lies 62 meV per atom above another structure of this formula, a measured one (COD 2300296) in space group P2_1/c."]}, "run_times": {"this_property": ["r²SCAN+SOC single point with band energies (6 atoms, 175 k-points, with a search for the band edges over many further k-points): 4 s on 16 vCPUs (AMD EPYC)."]}}